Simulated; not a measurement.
{"formula": "CuNiPdSe4", "space_group": "Imma", "property": "electric field gradients and quadrupole couplings", "method": {"name": "r²SCAN", "program": "our DFT code", "known_error": "In our tests on 74 crystals, none a known magnet or with a U, 83 quadrupole couplings lay typically 10% from the measured ones, but small ones can be far off, and in four salts with nearly degenerate d orbitals Fe's Mössbauer splittings were mostly 1.6 to 3 times too large."}, "notes": ["The gradients are for atoms at rest. Vzz is the tensor's principal value of largest size. A coupling is the size of eQVzz/h, for the isotope's tabulated quadrupole moment Q (Stone, IAEA, INDC(NDS)-0833, 2021). A site's number counts its element's sites in the structure's order.", "The gradient at Ni is less sure than the known error says. In our repeats of gradients over 0.3 × 10²¹ V/m² that passed our other checks, our DFT code's and VASP's sizes differed by over a quarter at 17 of 48 sites of Ni and 12 of 44 of Ir, against 4% of all others.", "The gradients are those of the magnetic state, whose order, uneven filling of the orbitals or slight distortion can give a site a gradient or an asymmetry that the structure's symmetry forbids. Where it makes a site's atoms differ, the largest is given. An NQR line leaves out the hyperfine field of that order, which would split it.", "The remaining notes are on the crystal's structure and ground state.", "Without a U, r²SCAN can turn an insulating sulfide or selenide with moments into a metal, as r²SCAN did GaV₄S₈ in our tests, though most such metals had no gap in HSE06 either.", "r²SCAN can give a metal moments that are too large, or that the real one lacks, and can choose the wrong order."], "caution": "Some of these results are doubtful; see the notes after them.", "structure": {"cell": {"a": 7.167, "b": 7.337, "c": 10.328}, "sites": [["Cu", "4e", 0, 0.25, 0.6326], ["Ni", "4c", 0.25, 0.25, 0.25], ["Pd", "4a", 0, 0, 0], ["Se", "8h", 0, 0.0243, 0.2434], ["Se", "8i", 0.239, 0.25, 0.013]], "relaxed_in": "r²SCAN", "starting_structure": "a calculated one from the Alexandria database"}, "values": {"sites": {"Cu": {"Vzz_1e21_V_per_m2": -0.51, "asymmetry": 0.38, "Vzz_axis": "along b", "isotope": "63Cu", "quadrupole_coupling_size_MHz": 2.73, "highest_NQR_line_MHz": 1.4}, "Ni": {"Vzz_1e21_V_per_m2": -2.04, "asymmetry": 0.25, "isotope": "61Ni", "quadrupole_coupling_size_MHz": 8.0, "highest_NQR_line_MHz": 4.04}, "Pd": {"Vzz_1e21_V_per_m2": null}, "Se1": {"Vzz_1e21_V_per_m2": 6.95, "asymmetry": 0.04}, "Se2": {"Vzz_1e21_V_per_m2": -7.6, "asymmetry": 0.13}}}, "ground_state": {"method": "r²SCAN", "program": "our DFT code", "energy_above_hull_meV_per_atom": 0, "magnetic_order": "ferromagnetic"}, "notes_on_the_results": {"notes": ["In 10²¹ V/m², Vzz comes out as −3.29 (asymmetry 0.25) at Pd. That isn't given as a value, since it's what is left of large parts that cancel, on which our codes have disagreed.", "By Löwdin's projections, Cu's d orbitals hold 9.70 electrons, and dxy + dx²−y² − (dxz + dyz)/2 − dz² is +0.01, with z along the axis of Vzz. These counts move charge from anions to cations, so they compare only between sites with like neighbours, and to about 0.03 electron. A positive imbalance makes Vzz more positive, but uneven p orbitals, which aren't counted, often outweigh it.", "At Ni, Se1 and Se2, a coarser mesh of k-points may change the gradient by up to a quarter, or by 0.04 × 10²¹ V/m² where it is small."]}, "run_times": {"this_property": ["Our DFT code, r²SCAN single point with electric field gradients, 2 runs (14 atoms, spin-polarised): 55 s (7×7×7 k-mesh) and 2.6 min (9×9×9 k-mesh) on 16 vCPUs (Intel Xeon).", "Our DFT code, r²SCAN single point (14 atoms, 384 k-points, spin-polarised): 93 s on 16 vCPUs (Intel Xeon).", "Together these used 81 vCPU-minutes."]}}